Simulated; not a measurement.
{"formula": "NdPO4", "space_group": "P2_1/c", "property": "relaxed structure and ground state", "method": {"name": "RPBE", "program": "our DFT code", "in_general": "The crystal is relaxed with density functional theory in our DFT code, a plane-wave PAW code, using RPBE, a GGA functional, with spin. DFT starts from a learned potential's guess (PET-MAD or PET-OMat) where that lies near the starting structure, and from the starting structure too where the guess goes far. A few collinear magnetic orders are tried wherever a moment survives, and the relaxation keeps the starting symmetry unless such an order lowers it. All this is at 0 K, for perfectly ordered crystals, without zero-point energy, spin–orbit coupling, a Hubbard U or long-range dispersion forces.", "caveats": ["Holding 4f in the core can leave false steps in formation energy against La and Lu, which keep it in the valence. We haven't measured them in RPBE. A frozen 4f shell overstates the lanthanides' contraction. In our r²SCAN tests against measured cells, insulators' volumes were typically 2% too large with Pr or Nd and 1 to 2% too small with Dy to Tm, against 0.5% too large with Y, La or Lu.", "Our PAW files hold the 4f electrons of Nd in the core, as those of a trivalent ion, so its 4f moments and levels are left out unless a method treats that shell by name."]}, "notes": ["Nd is calculated as trivalent, with its 4f electrons held in the core, so their moment and levels are left out. Its PAW file is pslibrary's, regenerated by Quantum ESPRESSO 7.5's atomic code with an added f projector that was set by agreement with VASP.", "Holding 4f in the core can leave false steps in formation energy against La and Lu, which keep it in the valence. We haven't measured them in RPBE. A frozen 4f shell overstates the lanthanides' contraction. In our r²SCAN tests against measured cells, insulators' volumes were typically 2% too large with Pr or Nd and 1 to 2% too small with Dy to Tm, against 0.5% too large with Y, La or Lu."], "values": {"volume_Å3_per_atom": 13.09, "density_g_per_cm3": 5.06, "formation_energy_eV_per_atom": -2.781, "band_gap_eV": 5.65, "least_direct_gap_eV": 5.68, "magnetic_order_without_4f_moments": "none"}, "structure": {"cell": {"a": 6.501, "b": 7.133, "c": 8.299, "beta": 125.26}, "sites": [["Nd", "4e", 0.1929, 0.1564, 0.2889], ["P", "4e", 0.3066, 0.6594, 0.1977], ["O", "4e", 0.1178, 0.6712, 0.62], ["O", "4e", 0.1855, 0.5041, 0.2502], ["O", "4e", 0.3404, 0.5987, 0.0333], ["O", "4e", 0.4195, 0.2086, 0.1269]], "relaxed_in": "RPBE", "starting_structure": "a measured one from the Crystallography Open Database", "before_relaxation": {"space_group": "P2_1/c", "cell": {"a": 6.405, "b": 6.95, "c": 8.123, "beta": 126.33}, "sites": [["Nd", "4e", 0.1823, 0.1581, 0.2818], ["P", "4e", 0.309, 0.6626, 0.1963], ["O", "4e", 0.1172, 0.6669, 0.6185], ["O", "4e", 0.1928, 0.5046, 0.2498], ["O", "4e", 0.3326, 0.604, 0.0253], ["O", "4e", 0.4122, 0.2153, 0.1249]]}}, "measured": ["Measured at an unlisted temperature: a = 6.405 Å, b = 6.950 Å, c = 8.123 Å and β = 126.33° (Ni et al., American Mineralogist 80, 21, 1995; COD 9001650). The relaxed volume is 7.9% larger. In the measured cell, the relaxed fractional coordinates put every atom within 0.07 Å of its measured place."], "notes_on_the_results": {"notes": ["Relaxed NdPO₄: space group P2_1/c, 24 atoms in the primitive cell, 13.09 Å³ per atom, 5.06 g/cm³", "Neighbours: Nd has 9 O at 2.47 to 2.81 Å [1 more O at 3.39 Å]. P has 4 O (3 at 1.56 and 1 at 1.57 Å). O1 has 1 P at 1.57 Å and 3 Nd (1 at 2.62, 1 at 2.77 and 1 at 2.81 Å). O2 has 1 P at 1.56 Å and 2 Nd at 2.50 and 2.53 Å. O3 has 1 P at 1.56 Å and 2 Nd at 2.47 and 2.53 Å. O4 has 1 P at 1.56 Å and 2 Nd at 2.49 and 2.53 Å.", "Formation energy: −2.781 eV per atom, from double hcp Nd (space group P6_3/mmc), black P (space group Cmce; measured enthalpies start from red P or else from white P, which lies higher) and O₂ molecules.", "Magnetism: no moments survive from a start with parallel spins. Nd's 4f moment is left out, since its 4f electrons are held in the core.", "Band gap (RPBE): 5.65 eV, indirect, from the zone-boundary point k = (0.5, 0, 0) to Γ. The least direct gap is 5.68 eV, at Γ. Here k is in the reciprocal axes of the conventional cell."]}, "run_times": {"this_calculation": ["The learned potential PET-OMat, first guess at the structure, which DFT may not use (24 atoms): 10 s on 4 vCPUs (Intel Xeon).", "Our DFT code, RPBE single point, 2 runs (24 atoms): 22 s (36 k-points, spin-polarised) and 27 s (126 k-points) on 4 vCPUs (AMD EPYC).", "Our DFT code, RPBE relaxation (24 atoms, 36 k-points, 8 steps): 17 s on 16 vCPUs (AMD EPYC).", "Our DFT code, RPBE single point with band energies (24 atoms, 36 k-points, bands at 89 k-points): 21 s on 16 vCPUs (Intel Xeon).", "Our DFT code, RPBE single point with band energies (24 atoms, 36 k-points, bands at 21 k-points): 15 s on 4 vCPUs (AMD EPYC).", "Together these used 15 vCPU-minutes."]}}